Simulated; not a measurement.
{"material": "MoRh₃ on ZnO(10-10)", "family": "contacts to zinc oxide and gallium oxide", "design": {"semiconductor": "ZnO", "face": "(10-10)", "contact": "MoRh3"}, "name": "MoRh₃ on ZnO(10-10)", "semiconductor": "ZnO", "semiconductor_face": "(10-10)", "contact": "MoRh3", "contact_structure": "relaxed from COD 1523677", "contact_space_group": "P6_3/mmc", "spin": "none, so any magnetic order is left out", "terminating_element": null, "segregated_element": null, "method": "Periodic cells of alternating semiconductor and contact, each with two interfaces and its own orientation of the contact, which takes the strain. The learned potential PET-MAD chose each cell's endings and arrangement. Our DFT code then relaxed all but the semiconductor's middle in r²SCAN (PAW, 480 eV). A barrier joins r²SCAN's Fermi level to the bulk's HSE06 band edges through the electrostatic potential in that middle, with spin–orbit coupling in the valence edge. It and the interface energy are means of the cell's two interfaces. The interface energy is against the bulk semiconductor and the strained contact, whose strain energy is the learned potential's, at the chemical potentials given, which are in the middle of any range that is left free, and against the pure element for any added atoms. That with no reservoir has each cell at the potentials that favour it least, of those that the two crystals allow. A relaxation has settled once its forces are under 0.12 eV/Å and the next step promises under 0.03 eV, or once they are under 0.35 eV/Å and two steps have gained under 0.03 eV.", "check_against_measurements": {"summary": "This method failed its comparison with measurements on such contacts. Against published electron barriers of 28 contacts on ZnO and β-Ga₂O₃, it was 0.57 eV off (root mean square), and 0.28 eV too low on average. The difference between two contacts was 0.75 eV off, which is worse than the 0.25 eV of predicting none, as it makes barriers vary with the metal far more than measured ones do. Compounds and interface energies are unchecked. That comparison came before the search was made to favour stoichiometric faces, and a rerun of most of its cases was still worse than predicting none. The calculated gaps of ZnO and β-Ga₂O₃ are only 2.50 and 4.19 eV, against a measured 3.35 (as quoted in Allen's thesis, University of Canterbury, 2008) and 4.88 (as quoted by Mock et al., Physical Review B 96, 245205, 2017), so hole barriers are probably too low. So these values are this method's, and aren't known to be a real contact's.", "properties": {}}, "notes": ["every interface is clean and at 0 K; the search lets the outer 3 to 4 Å of each crystal mix, which for a reactive metal can take up most or all of the contact, as that may be only 11 Å thick", "the search is short and can miss the lowest arrangement, and the barriers have no image lowering or band bending", "the k-mesh is shifted to leave out the zone's centre, so states at a band's very edge aren't sampled; a negative barrier means that the Fermi level lies in the band, and its size is rough", "VASP supplied the band edges' small steps from the k-mesh to the true extrema, and the spin–orbit shift", "in choosing the cells, any more or less O than a stoichiometric face has was priced at whichever end of the semiconductor's range of chemical potentials favours it least"], "caution": "Some of these results are doubtful; see the notes after them.", "electron_barrier_eV": 0.03, "hole_barrier_eV": 2.47, "hse06_band_gap_eV": 2.5, "interface_energy_J_per_m2": 2.03, "interface_energy_with_no_reservoir_J_per_m2": 2.03, "values_are": "means over the cells", "cells_without_a_result": 0, "barrier_standard_error_eV": 0.19, "barrier_standard_error_is": "from the difference between a cell's two interfaces", "chemical_potentials_against_the_elements_eV": {"Zn": -1.64, "O": -1.64, "Mo": -0.52, "Rh": -0.17}, "cells": [{"contact_face": "(10-10)", "contact_strains_percent": [-0.4, -4.3], "area_angstrom2": 67.7, "formula": "Mo18O67Rh54Zn67", "electron_barrier_eV": -0.02, "hole_barrier_eV": 2.52, "interface_energy_J_per_m2": 1.78, "rough_electron_barriers_at_the_semiconductors_upper_and_lower_faces_from_the_field_in_its_middle_eV": [-0.16, 0.11], "k_mesh": [6, 2, 1], "largest_force_eV_per_angstrom": 0.077, "relaxation_settled": true, "thickest_mixed_layer_angstrom": 0.0, "contact_atoms": 72, "contact_atoms_over_3.6_angstrom_from_the_semiconductors": 48, "structure_from_the_learned_potential": {"lattice_angstrom": [[0.0, 5.226, 0.0], [-12.955, 0.0, 0.0], [0.554, -0.235, 38.844]], "species": ["Rh", "Rh", "Rh", "Mo", "Mo", "Mo", "Rh", "Rh", "Rh", "Rh", "Rh", "Rh", "Rh", "Rh", "Rh", "Rh", "Rh", "Rh", "Rh", "Rh", "Rh", "Mo", "Mo", "Mo", "Zn", "Zn", "O", "O", "O", "O", "Zn", "Zn", "Zn", "Zn", "Zn", "O", "O", "O", "O", "Zn", "O", "O", "O", "Zn", "Zn", "Zn", "Zn", "O", "O", "O", "Zn", "Zn", "O", "O", "Zn", "Zn", "Zn", "O", "Zn", "O", "Zn", "O", "Zn", "O", "Zn", "O", "Zn", "O", "Zn", "O", "Zn", "O", "Zn", "O", "Zn", "O", "Zn", "O", "Zn", "O", "Zn", "O", "Zn", "O", "Zn", "O", "Zn", "O", "Zn", "O", "Zn", "O", "Zn", "O", "Zn", "O", "Zn", "O", "Zn", "O", "Zn", "O", "Zn", "O", "Zn", "O", "Zn", "O", "Zn", "O", "Zn", "O", "Zn", "O", "Zn", "O", "Zn", "O", "Zn", "O", "Zn", "Zn", "Zn", "O", "O", "O", "Zn", "O", "Zn", "Zn", "Zn", "Zn", "O", "O", "O", "O", "O", "O", "Zn", "O", "O", "Zn", "Zn", "Zn", "Zn", "Zn", "Zn", "Zn", "O", "O", "O", "O", "O", "O", "O", "Zn", "Zn", "Zn", "Mo", "Mo", "Mo", "Rh", "Rh", "Rh", "Rh", "Rh", "Rh", "Rh", "Rh", "Rh", "Rh", "Rh", "Rh", "Rh", "Rh", "Rh", "Mo", "Mo", "Mo", "Rh", "Rh", "Rh", "Rh", "Rh", "Rh", "Mo", "Mo", "Mo", "Rh", "Rh", "Rh", "Rh", "Rh", "Rh", "Rh", "Rh", "Rh", "Rh", "Rh", "Rh", "Mo", "Mo", "Mo", "Rh", "Rh", "Rh"], "cartesian_positions_angstrom": [[-9.737, 0.752, -15.544], [-5.414, 0.749, -15.518], [-1.106, 0.75, -15.512], [-1.106, 3.362, -15.421], [-5.416, 3.362, -15.422], [-9.738, 3.371, -15.433], [-7.578, 2.059, -14.735], [-11.894, 2.059, -14.73], [-11.896, 4.678, -14.708], [-7.578, 4.679, -14.71], [-3.26, 2.057, -14.665], [-3.261, 4.668, -14.654], [-9.735, 2.05, -13.109], [-1.099, 2.065, -13.084], [-5.417, 2.063, -13.086], [-1.09, 4.64, -13.074], [-5.427, 4.64, -13.071], [-9.735, 4.65, -13.078], [-7.535, 0.764, -12.422], [-11.941, 0.762, -12.42], [-3.256, 0.74, -12.352], [-7.651, 3.323, -12.196], [-11.816, 3.324, -12.192], [-3.264, 3.294, -12.011], [-1.632, 0.072, -10.443], [-4.85, 0.078, -10.435], [-1.887, 3.28, -10.31], [-4.593, 3.282, -10.303], [-11.463, 3.289, -10.25], [-7.977, 3.291, -10.248], [-11.331, 0.134, -10.153], [-8.102, 0.133, -10.146], [-6.243, 2.6, -9.43], [-0.241, 2.598, -9.427], [-9.72, 2.639, -9.438], [-0.092, 0.637, -9.316], [-6.389, 0.639, -9.312], [-3.238, 0.596, -9.282], [-9.719, 0.681, -9.242], [-3.234, 2.514, -9.094], [-6.45, 3.219, -7.561], [-0.032, 3.218, -7.56], [-9.719, 3.238, -7.567], [-0.038, 5.2, -7.448], [-6.444, 5.201, -7.444], [-3.241, 5.201, -7.424], [-9.72, 5.209, -7.369], [-3.24, 3.237, -7.326], [-11.366, 0.625, -6.544], [-8.073, 0.625, -6.544], [-8.085, 2.611, -6.594], [-11.352, 2.611, -6.593], [-1.622, 0.624, -6.512], [-4.858, 0.624, -6.511], [-4.901, 2.593, -6.488], [-1.581, 2.593, -6.487], [-4.856, 0.002, -4.64], [-4.867, 3.252, -4.654], [-1.621, 0.002, -4.641], [-1.61, 3.253, -4.653], [-11.341, -0.001, -4.655], [-11.335, 3.238, -4.721], [-8.092, -0.001, -4.655], [-8.098, 3.238, -4.721], [-6.478, 2.62, -3.74], [-6.478, 0.64, -3.74], [-3.239, 2.62, -3.74], [-3.239, 0.64, -3.74], [0.0, 2.62, -3.74], [0.0, 0.64, -3.74], [-9.716, 2.62, -3.74], [-9.716, 0.64, -3.74], [-3.239, 0.008, -1.87], [-3.239, 3.253, -1.87], [0.0, 0.008, -1.87], [0.0, 3.253, -1.87], [-9.716, 0.008, -1.87], [-9.716, 3.253, -1.87], [-6.478, 0.008, -1.87], [-6.478, 3.253, -1.87], [-4.858, 2.62, -0.935], [-4.858, 0.64, -0.935], [-1.619, 2.62, -0.935], [-1.619, 0.64, -0.935], [-11.336, 2.62, -0.935], [-11.336, 0.64, -0.935], [-8.097, 2.62, -0.935], [-8.097, 0.64, -0.935], [-1.619, 0.008, 0.935], [-1.619, 3.253, 0.935], [-11.336, 0.008, 0.935], [-11.336, 3.253, 0.935], [-8.097, 0.008, 0.935], [-8.097, 3.253, 0.935], [-4.858, 0.008, 0.935], [-4.858, 3.253, 0.935], [-3.239, 2.62, 1.87], [-3.239, 0.64, 1.87], [0.0, 2.62, 1.87], [0.0, 0.64, 1.87], [-9.716, 2.62, 1.87], [-9.716, 0.64, 1.87], [-6.478, 2.62, 1.87], [-6.478, 0.64, 1.87], [0.0, 0.008, 3.74], [0.0, 3.253, 3.74], [-9.716, 0.008, 3.74], [-9.716, 3.253, 3.74], [-6.478, 0.008, 3.74], [-6.478, 3.253, 3.74], [-3.239, 0.008, 3.74], [-3.239, 3.253, 3.74], [-1.622, 2.608, 4.635], [-1.613, 0.63, 4.69], [-11.336, 2.604, 4.634], [-11.336, 0.623, 4.719], [-8.094, 2.608, 4.635], [-8.103, 0.63, 4.69], [-4.858, 2.616, 4.654], [-4.858, 0.636, 4.676], [-4.858, 5.219, 6.531], [-8.12, 5.22, 6.55], [-1.597, 5.22, 6.55], [-8.092, 3.244, 6.506], [-11.335, 3.242, 6.507], [-1.622, 3.244, 6.507], [-11.336, 5.222, 6.593], [-4.857, 3.238, 6.538], [-9.706, 2.587, 7.36], [-0.008, 2.587, 7.362], [-3.229, 2.587, 7.414], [-6.484, 2.587, 7.414], [-3.227, 0.611, 7.466], [-6.49, 0.612, 7.466], [-9.716, 0.616, 7.579], [-12.957, 0.616, 7.58], [-9.729, 3.261, 9.229], [-12.94, 3.261, 9.231], [-3.305, 5.189, 9.329], [-3.188, 3.22, 9.3], [-6.526, 3.219, 9.3], [-6.411, 5.188, 9.328], [-9.635, 5.216, 9.47], [-0.082, 5.216, 9.471], [-11.334, 2.52, 9.923], [-4.857, 2.511, 10.07], [-1.589, 2.566, 10.152], [-8.125, 2.566, 10.152], [-4.859, 0.619, 10.244], [-11.336, 0.644, 10.382], [-1.736, 0.617, 10.4], [-7.981, 0.616, 10.399], [-9.04, 3.14, 11.82], [-0.684, 3.146, 11.823], [-4.854, 3.275, 11.862], [-2.527, 0.464, 12.223], [-7.19, 0.461, 12.22], [-11.339, 0.486, 12.32], [-9.163, 3.138, 13.576], [-0.571, 3.139, 13.579], [-4.865, 3.141, 13.598], [-4.862, 0.555, 13.756], [-9.205, 0.523, 13.849], [-0.523, 0.526, 13.854], [-7.031, 1.845, 14.544], [-2.698, 1.845, 14.55], [-2.706, 4.44, 14.554], [-7.02, 4.44, 14.549], [-11.342, 1.852, 14.57], [-11.343, 4.42, 14.572], [-4.864, 4.454, 16.15], [-4.865, 1.81, 16.156], [-9.182, 4.451, 16.182], [-0.55, 4.451, 16.188], [-9.182, 1.819, 16.184], [-0.55, 1.819, 16.19], [-2.712, 3.135, 16.899], [-7.022, 3.135, 16.891], [-11.346, 3.135, 16.915], [-11.345, 0.522, 17.0], [-2.713, 0.52, 17.003], [-7.019, 0.521, 16.994], [-4.863, 3.134, 18.512], [-9.182, 3.136, 18.526], [-0.553, 3.135, 18.536], [-4.864, 0.522, 18.555], [-9.184, 0.523, 18.555], [-0.552, 0.522, 18.564], [-7.021, 1.836, 19.365], [-11.346, 1.836, 19.373], [-2.708, 1.835, 19.379], [-7.019, 4.432, 19.365], [-11.346, 4.432, 19.372], [-2.708, 4.431, 19.38], [-4.861, 1.836, 20.944], [-9.183, 1.839, 20.934], [-0.552, 1.836, 20.952], [-4.861, 4.434, 20.946], [-9.183, 4.435, 20.933], [-0.553, 4.435, 20.953], [-7.022, 0.523, 21.732], [-11.346, 0.523, 21.738], [-2.708, 0.52, 21.771], [-7.023, 3.139, 21.769], [-11.344, 3.139, 21.773], [-2.708, 3.135, 21.805]]}, "structure_relaxed_in_r2scan": {"lattice_angstrom": [[0.0, 5.226, 0.0], [-12.955, 0.0, 0.0], [0.552, -0.228, 38.88]], "species": ["Rh", "Rh", "Rh", "Mo", "Mo", "Mo", "Rh", "Rh", "Rh", "Rh", "Rh", "Rh", "Rh", "Rh", "Rh", "Rh", "Rh", "Rh", "Rh", "Rh", "Rh", "Mo", "Mo", "Mo", "Zn", "Zn", "O", "O", "O", "O", "Zn", "Zn", "Zn", "Zn", "Zn", "O", "O", "O", "O", "Zn", "O", "O", "O", "Zn", "Zn", "Zn", "Zn", "O", "O", "O", "Zn", "Zn", "O", "O", "Zn", "Zn", "Zn", "O", "Zn", "O", "Zn", "O", "Zn", "O", "Zn", "O", "Zn", "O", "Zn", "O", "Zn", "O", "Zn", "O", "Zn", "O", "Zn", "O", "Zn", "O", "Zn", "O", "Zn", "O", "Zn", "O", "Zn", "O", "Zn", "O", "Zn", "O", "Zn", "O", "Zn", "O", "Zn", "O", "Zn", "O", "Zn", "O", "Zn", "O", "Zn", "O", "Zn", "O", "Zn", "O", "Zn", "O", "Zn", "O", "Zn", "O", "Zn", "O", "Zn", "O", "Zn", "Zn", "Zn", "O", "O", "O", "Zn", "O", "Zn", "Zn", "Zn", "Zn", "O", "O", "O", "O", "O", "O", "Zn", "O", "O", "Zn", "Zn", "Zn", "Zn", "Zn", "Zn", "Zn", "O", "O", "O", "O", "O", "O", "O", "Zn", "Zn", "Zn", "Mo", "Mo", "Mo", "Rh", "Rh", "Rh", "Rh", "Rh", "Rh", "Rh", "Rh", "Rh", "Rh", "Rh", "Rh", "Rh", "Rh", "Rh", "Mo", "Mo", "Mo", "Rh", "Rh", "Rh", "Rh", "Rh", "Rh", "Mo", "Mo", "Mo", "Rh", "Rh", "Rh", "Rh", "Rh", "Rh", "Rh", "Rh", "Rh", "Rh", "Rh", "Rh", "Mo", "Mo", "Mo", "Rh", "Rh", "Rh"], "cartesian_positions_angstrom": [[-9.733, 0.75, -15.596], [-5.401, 0.747, -15.56], [-1.112, 0.747, -15.555], [-1.11, 3.363, -15.402], [-5.404, 3.363, -15.404], [-9.734, 3.365, -15.449], [-7.57, 2.063, -14.76], [-11.897, 2.063, -14.757], [-11.894, 4.674, -14.744], [-7.573, 4.674, -14.746], [-3.256, 2.057, -14.67], [-3.257, 4.666, -14.652], [-9.732, 2.043, -13.156], [-1.084, 2.054, -13.11], [-5.428, 2.054, -13.111], [-1.071, 4.657, -13.092], [-5.441, 4.657, -13.092], [-9.733, 4.664, -13.135], [-7.56, 0.765, -12.442], [-11.908, 0.765, -12.439], [-3.255, 0.756, -12.346], [-7.67, 3.333, -12.227], [-11.792, 3.333, -12.226], [-3.257, 3.299, -12.051], [-1.656, 0.092, -10.44], [-4.832, 0.092, -10.434], [-1.883, 3.299, -10.312], [-4.604, 3.297, -10.311], [-11.459, 3.29, -10.264], [-7.987, 3.29, -10.263], [-11.353, 0.146, -10.167], [-8.088, 0.146, -10.164], [-6.254, 2.617, -9.433], [-0.235, 2.616, -9.433], [-9.723, 2.641, -9.428], [-0.11, 0.656, -9.303], [-6.376, 0.657, -9.301], [-3.242, 0.616, -9.249], [-9.722, 0.679, -9.242], [-3.24, 2.54, -9.117], [-6.451, 3.232, -7.545], [-0.032, 3.232, -7.544], [-9.719, 3.246, -7.544], [-0.043, 5.214, -7.465], [-6.439, 5.214, -7.462], [-3.24, 5.205, -7.427], [-9.72, 5.221, -7.392], [-3.241, 3.243, -7.317], [-11.364, 0.63, -6.537], [-8.074, 0.63, -6.537], [-8.083, 2.614, -6.599], [-11.355, 2.614, -6.598], [-1.62, 0.629, -6.495], [-4.862, 0.629, -6.495], [-4.898, 2.596, -6.496], [-1.585, 2.596, -6.496], [-4.856, -0.002, -4.647], [-4.866, 3.252, -4.643], [-1.621, -0.002, -4.648], [-1.611, 3.252, -4.643], [-11.341, 0.0, -4.668], [-11.335, 3.24, -4.71], [-8.091, 0.0, -4.668], [-8.098, 3.24, -4.71], [-6.478, 2.62, -3.74], [-6.478, 0.64, -3.74], [-3.239, 2.62, -3.74], [-3.239, 0.64, -3.74], [0.0, 2.62, -3.74], [0.0, 0.64, -3.74], [-9.716, 2.62, -3.74], [-9.716, 0.64, -3.74], [-3.239, 0.008, -1.87], [-3.239, 3.253, -1.87], [0.0, 0.008, -1.87], [0.0, 3.253, -1.87], [-9.716, 0.008, -1.87], [-9.716, 3.253, -1.87], [-6.478, 0.008, -1.87], [-6.478, 3.253, -1.87], [-4.858, 2.62, -0.935], [-4.858, 0.64, -0.935], [-1.619, 2.62, -0.935], [-1.619, 0.64, -0.935], [-11.336, 2.62, -0.935], [-11.336, 0.64, -0.935], [-8.097, 2.62, -0.935], [-8.097, 0.64, -0.935], [-1.619, 0.008, 0.935], [-1.619, 3.253, 0.935], [-11.336, 0.008, 0.935], [-11.336, 3.253, 0.935], [-8.097, 0.008, 0.935], [-8.097, 3.253, 0.935], [-4.858, 0.008, 0.935], [-4.858, 3.253, 0.935], [-3.239, 2.62, 1.87], [-3.239, 0.64, 1.87], [0.0, 2.62, 1.87], [0.0, 0.64, 1.87], [-9.716, 2.62, 1.87], [-9.716, 0.64, 1.87], [-6.478, 2.62, 1.87], [-6.478, 0.64, 1.87], [0.0, 0.008, 3.74], [0.0, 3.253, 3.74], [-9.716, 0.008, 3.74], [-9.716, 3.253, 3.74], [-6.478, 0.008, 3.74], [-6.478, 3.253, 3.74], [-3.239, 0.008, 3.74], [-3.239, 3.253, 3.74], [-1.622, 2.608, 4.644], [-1.612, 0.631, 4.679], [-11.336, 2.604, 4.646], [-11.336, 0.623, 4.714], [-8.094, 2.608, 4.644], [-8.104, 0.631, 4.679], [-4.858, 2.616, 4.666], [-4.858, 0.637, 4.666], [-4.858, 5.22, 6.533], [-8.126, 5.221, 6.552], [-1.59, 5.221, 6.552], [-8.096, 3.244, 6.504], [-11.336, 3.245, 6.506], [-1.619, 3.244, 6.504], [-11.336, 5.224, 6.607], [-4.858, 3.238, 6.538], [-9.708, 2.593, 7.383], [-0.008, 2.593, 7.385], [-3.226, 2.588, 7.43], [-6.489, 2.588, 7.431], [-3.224, 0.616, 7.443], [-6.492, 0.616, 7.443], [-9.712, 0.621, 7.572], [-12.959, 0.621, 7.573], [-9.734, 3.268, 9.235], [-12.936, 3.267, 9.239], [-3.295, 5.193, 9.322], [-3.18, 3.223, 9.301], [-6.536, 3.223, 9.302], [-6.421, 5.193, 9.321], [-9.635, 5.221, 9.49], [-0.083, 5.221, 9.491], [-11.334, 2.538, 9.972], [-4.858, 2.518, 10.085], [-1.585, 2.575, 10.187], [-8.132, 2.576, 10.187], [-4.859, 0.626, 10.196], [-11.336, 0.649, 10.374], [-1.746, 0.621, 10.394], [-7.971, 0.622, 10.393], [-9.05, 3.132, 11.834], [-0.682, 3.134, 11.839], [-4.855, 3.234, 11.874], [-2.515, 0.455, 12.235], [-7.203, 0.454, 12.232], [-11.343, 0.489, 12.323], [-9.153, 3.14, 13.596], [-0.576, 3.141, 13.601], [-4.858, 3.15, 13.616], [-4.861, 0.548, 13.721], [-9.206, 0.526, 13.827], [-0.519, 0.526, 13.836], [-7.024, 1.83, 14.546], [-2.7, 1.83, 14.554], [-2.705, 4.455, 14.561], [-7.018, 4.454, 14.552], [-11.341, 1.837, 14.575], [-11.341, 4.435, 14.578], [-4.862, 4.452, 16.147], [-4.862, 1.829, 16.147], [-9.179, 4.447, 16.179], [-0.548, 4.446, 16.189], [-9.179, 1.834, 16.179], [-0.548, 1.835, 16.187], [-2.708, 3.138, 16.867], [-7.018, 3.138, 16.86], [-11.341, 3.138, 16.885], [-11.343, 0.526, 17.001], [-2.712, 0.526, 17.015], [-7.013, 0.526, 16.999], [-4.859, 3.138, 18.509], [-9.18, 3.14, 18.519], [-0.552, 3.14, 18.53], [-4.86, 0.528, 18.57], [-9.18, 0.528, 18.558], [-0.551, 0.528, 18.579], [-7.019, 1.839, 19.374], [-11.344, 1.839, 19.38], [-2.706, 1.838, 19.395], [-7.019, 4.439, 19.371], [-11.344, 4.44, 19.378], [-2.706, 4.438, 19.394], [-4.863, 1.838, 20.941], [-9.18, 1.84, 20.924], [-0.548, 1.838, 20.949], [-4.861, 4.44, 20.94], [-9.18, 4.44, 20.922], [-0.549, 4.44, 20.948], [-7.02, 0.525, 21.729], [-11.342, 0.526, 21.735], [-2.706, 0.524, 21.762], [-7.019, 3.143, 21.78], [-11.342, 3.143, 21.783], [-2.707, 3.139, 21.836]]}}, {"contact_face": "(0001)", "contact_strains_percent": [2.7, -4.3], "area_angstrom2": 50.8, "formula": "Mo16O51Rh48Zn51", "electron_barrier_eV": 0.1, "hole_barrier_eV": 2.4, "interface_energy_J_per_m2": 2.17, "rough_electron_barriers_at_the_semiconductors_upper_and_lower_faces_from_the_field_in_its_middle_eV": [-0.27, 0.47], "k_mesh": [6, 4, 1], "largest_force_eV_per_angstrom": 0.097, "relaxation_settled": true, "thickest_mixed_layer_angstrom": 0.0, "contact_atoms": 64, "contact_atoms_over_3.6_angstrom_from_the_semiconductors": 48, "structure_from_the_learned_potential": {"lattice_angstrom": [[0.0, 5.226, 0.0], [-9.716, 0.0, 0.0], [2.628, -1.898, 41.956]], "species": ["Mo", "Rh", "Rh", "Mo", "Rh", "Rh", "Rh", "Rh", "Mo", "Rh", "Rh", "Rh", "Rh", "Mo", "Rh", "Rh", "O", "Zn", "Zn", "O", "Zn", "O", "Zn", "O", "Zn", "Zn", "O", "O", "O", "O", "Zn", "O", "Zn", "Zn", "O", "O", "O", "Zn", "Zn", "Zn", "Zn", "O", "Zn", "O", "Zn", "O", "Zn", "O", "Zn", "O", "Zn", "O", "Zn", "O", "Zn", "O", "Zn", "O", "Zn", "O", "Zn", "O", "Zn", "O", "Zn", "O", "Zn", "O", "Zn", "O", "Zn", "O", "Zn", "O", "Zn", "O", "Zn", "O", "Zn", "O", "Zn", "O", "Zn", "O", "Zn", "O", "Zn", "O", "Zn", "Zn", "Zn", "O", "O", "O", "O", "Zn", "O", "Zn", "Zn", "O", "Zn", "Zn", "O", "O", "O", "Zn", "Zn", "Zn", "O", "O", "O", "Zn", "O", "O", "Zn", "Zn", "Zn", "O", "Mo", "Mo", "Rh", "Rh", "Rh", "Rh", "Rh", "Rh", "Rh", "Rh", "Rh", "Rh", "Rh", "Rh", "Mo", "Mo", "Mo", "Mo", "Rh", "Rh", "Rh", "Rh", "Rh", "Rh", "Mo", "Mo", "Rh", "Rh", "Rh", "Rh", "Rh", "Rh", "Mo", "Mo", "Rh", "Rh", "Rh", "Rh", "Rh", "Rh", "Mo", "Mo", "Rh", "Rh", "Rh", "Rh", "Rh", "Rh"], "cartesian_positions_angstrom": [[-6.59, 1.122, -14.621], [-9.016, 5.07, -14.713], [-4.24, 5.044, -14.691], [-1.753, 3.727, -14.606], [-1.765, 1.131, -14.663], [-4.194, 2.459, -14.69], [-6.685, 3.671, -14.657], [-9.133, 2.453, -14.622], [-3.395, 1.135, -12.628], [-0.781, 4.965, -12.596], [-5.922, 4.989, -12.56], [-8.172, 1.16, -12.568], [-3.34, 3.883, -12.52], [-8.232, 3.664, -12.399], [-1.188, 2.38, -12.275], [-5.629, 2.356, -12.428], [-8.132, 3.369, -10.375], [-1.649, 5.196, -10.259], [-4.86, 0.044, -10.266], [-1.57, 3.161, -10.267], [-8.059, 0.154, -10.232], [-4.886, 3.286, -10.222], [-3.256, 2.608, -9.391], [-3.237, 0.623, -9.32], [-9.688, 2.591, -9.337], [-6.495, 2.645, -9.382], [-0.01, 0.62, -9.298], [-6.466, 0.68, -9.252], [-3.232, 3.232, -7.504], [-9.703, 3.23, -7.49], [-3.242, 5.208, -7.433], [-6.498, 3.245, -7.498], [0.0, 5.207, -7.424], [-6.477, 5.218, -7.406], [-1.622, 0.626, -6.533], [-4.851, 0.637, -6.524], [-8.104, 0.628, -6.516], [-1.622, 2.608, -6.55], [-4.862, 2.619, -6.562], [-8.092, 2.606, -6.527], [-4.857, 0.001, -4.652], [-4.859, 3.245, -4.689], [-1.62, 0.001, -4.656], [-1.618, 3.244, -4.685], [-8.098, -0.001, -4.645], [-8.097, 3.247, -4.671], [-6.478, 2.62, -3.74], [-6.478, 0.64, -3.74], [-3.239, 2.62, -3.74], [-3.239, 0.64, -3.74], [0.0, 2.62, -3.74], [0.0, 0.64, -3.74], [-3.239, 0.008, -1.87], [-3.239, 3.253, -1.87], [0.0, 0.008, -1.87], [0.0, 3.253, -1.87], [-6.478, 0.008, -1.87], [-6.478, 3.253, -1.87], [-4.858, 2.62, -0.935], [-4.858, 0.64, -0.935], [-1.619, 2.62, -0.935], [-1.619, 0.64, -0.935], [-8.097, 2.62, -0.935], [-8.097, 0.64, -0.935], [-1.619, 0.008, 0.935], [-1.619, 3.253, 0.935], [-8.097, 0.008, 0.935], [-8.097, 3.253, 0.935], [-4.858, 0.008, 0.935], [-4.858, 3.253, 0.935], [-3.239, 2.62, 1.87], [-3.239, 0.64, 1.87], [0.0, 2.62, 1.87], [0.0, 0.64, 1.87], [-6.478, 2.62, 1.87], [-6.478, 0.64, 1.87], [0.0, 0.008, 3.74], [0.0, 3.253, 3.74], [-6.478, 0.008, 3.74], [-6.478, 3.253, 3.74], [-3.239, 0.008, 3.74], [-3.239, 3.253, 3.74], [-1.621, 2.613, 4.646], [-1.623, 0.633, 4.685], [-8.097, 2.617, 4.65], [-8.098, 0.638, 4.673], [-4.855, 2.617, 4.657], [-4.856, 0.635, 4.686], [-8.107, 5.213, 6.514], [-4.833, 5.212, 6.531], [-1.649, 5.215, 6.533], [-1.633, 3.237, 6.528], [-8.097, 3.233, 6.542], [-4.831, 3.231, 6.552], [-6.475, 0.616, 7.445], [-6.465, 2.593, 7.414], [-0.013, 0.616, 7.454], [-0.019, 2.594, 7.419], [-3.216, 2.587, 7.476], [-3.244, 0.604, 7.542], [-6.481, 5.189, 9.27], [-0.031, 5.186, 9.285], [-0.043, 3.216, 9.307], [-6.454, 3.214, 9.328], [-3.17, 3.206, 9.369], [-3.256, 5.184, 9.403], [-8.112, 2.588, 10.1], [-4.822, 2.584, 10.196], [-8.104, 0.584, 10.189], [-4.913, 0.627, 10.296], [-1.609, 0.585, 10.314], [-1.588, 2.581, 10.356], [-4.54, 3.411, 11.963], [-8.387, 2.677, 12.05], [-5.378, 0.156, 12.113], [-8.1, 0.424, 12.11], [-1.377, 0.095, 12.146], [-1.292, 3.117, 12.262], [-9.38, 3.139, 13.538], [-4.672, 3.2, 13.771], [-2.088, 1.958, 13.842], [-6.954, 4.523, 14.036], [-6.99, 1.91, 14.191], [-9.519, 0.378, 14.205], [-2.31, 4.546, 14.331], [-4.515, 0.8, 14.35], [-8.101, 3.202, 16.182], [-0.722, 1.882, 16.247], [-3.237, 3.083, 16.292], [-5.566, 4.419, 16.329], [-8.021, 0.581, 16.366], [-3.125, 0.484, 16.468], [-5.723, 1.841, 16.404], [-0.823, 4.43, 16.416], [-3.992, 4.418, 18.529], [-8.857, 1.862, 18.474], [-1.587, 3.126, 18.549], [-6.44, 0.521, 18.536], [-1.539, 0.546, 18.552], [-6.457, 3.161, 18.54], [-8.853, 4.445, 18.511], [-4.011, 1.835, 18.56], [-0.762, 4.447, 20.726], [-5.63, 1.846, 20.728], [-3.172, 0.532, 20.73], [-8.035, 3.154, 20.714], [-3.174, 3.133, 20.734], [-8.037, 0.531, 20.714], [-5.588, 4.459, 20.731], [-0.72, 1.837, 20.73], [-3.988, 4.451, 22.918], [-8.841, 1.84, 22.908], [-1.578, 3.136, 22.912], [-6.442, 0.527, 22.908], [-1.576, 0.54, 22.91], [-6.44, 3.155, 22.912], [-8.874, 4.451, 22.907], [-4.024, 1.84, 22.912], [-0.764, 4.457, 25.083], [-5.628, 1.836, 25.102], [-3.174, 0.536, 25.086], [-8.035, 3.152, 25.102], [-3.184, 3.133, 25.1], [-8.033, 0.529, 25.094], [-5.59, 4.471, 25.094], [-0.721, 1.845, 25.092]]}, "structure_relaxed_in_r2scan": {"lattice_angstrom": [[0.0, 5.226, 0.0], [-9.716, 0.0, 0.0], [2.673, -1.881, 41.949]], "species": ["Mo", "Rh", "Rh", "Mo", "Rh", "Rh", "Rh", "Rh", "Mo", "Rh", "Rh", "Rh", "Rh", "Mo", "Rh", "Rh", "O", "Zn", "Zn", "O", "Zn", "O", "Zn", "O", "Zn", "Zn", "O", "O", "O", "O", "Zn", "O", "Zn", "Zn", "O", "O", "O", "Zn", "Zn", "Zn", "Zn", "O", "Zn", "O", "Zn", "O", "Zn", "O", "Zn", "O", "Zn", "O", "Zn", "O", "Zn", "O", "Zn", "O", "Zn", "O", "Zn", "O", "Zn", "O", "Zn", "O", "Zn", "O", "Zn", "O", "Zn", "O", "Zn", "O", "Zn", "O", "Zn", "O", "Zn", "O", "Zn", "O", "Zn", "O", "Zn", "O", "Zn", "O", "Zn", "Zn", "Zn", "O", "O", "O", "O", "Zn", "O", "Zn", "Zn", "O", "Zn", "Zn", "O", "O", "O", "Zn", "Zn", "Zn", "O", "O", "O", "Zn", "O", "O", "Zn", "Zn", "Zn", "O", "Mo", "Mo", "Rh", "Rh", "Rh", "Rh", "Rh", "Rh", "Rh", "Rh", "Rh", "Rh", "Rh", "Rh", "Mo", "Mo", "Mo", "Mo", "Rh", "Rh", "Rh", "Rh", "Rh", "Rh", "Mo", "Mo", "Rh", "Rh", "Rh", "Rh", "Rh", "Rh", "Mo", "Mo", "Rh", "Rh", "Rh", "Rh", "Rh", "Rh", "Mo", "Mo", "Rh", "Rh", "Rh", "Rh", "Rh", "Rh"], "cartesian_positions_angstrom": [[-6.632, 1.114, -14.608], [-9.058, 5.063, -14.778], [-4.265, 5.029, -14.698], [-1.79, 3.718, -14.624], [-1.813, 1.111, -14.702], [-4.232, 2.444, -14.728], [-6.717, 3.692, -14.727], [-9.158, 2.459, -14.642], [-3.402, 1.13, -12.656], [-0.816, 4.959, -12.634], [-5.936, 4.987, -12.574], [-8.219, 1.121, -12.608], [-3.374, 3.815, -12.546], [-8.273, 3.682, -12.352], [-1.194, 2.383, -12.296], [-5.705, 2.356, -12.519], [-8.111, 3.404, -10.366], [-1.615, 5.215, -10.296], [-4.842, 0.084, -10.3], [-1.566, 3.158, -10.276], [-8.013, 0.229, -10.257], [-4.856, 3.325, -10.215], [-3.243, 2.624, -9.383], [-3.208, 0.636, -9.325], [-9.682, 2.608, -9.345], [-6.458, 2.69, -9.372], [0.023, 0.64, -9.296], [-6.432, 0.725, -9.238], [-3.223, 3.246, -7.485], [-9.694, 3.244, -7.481], [-3.231, 5.223, -7.462], [-6.491, 3.271, -7.474], [0.013, 5.224, -7.448], [-6.464, 5.245, -7.42], [-1.612, 0.633, -6.53], [-4.833, 0.649, -6.517], [-8.095, 0.642, -6.509], [-1.61, 2.612, -6.554], [-4.853, 2.629, -6.563], [-8.087, 2.616, -6.531], [-4.856, 0.003, -4.665], [-4.859, 3.249, -4.676], [-1.62, 0.003, -4.671], [-1.618, 3.247, -4.675], [-8.098, 0.002, -4.658], [-8.097, 3.251, -4.66], [-6.478, 2.62, -3.74], [-6.478, 0.64, -3.74], [-3.239, 2.62, -3.74], [-3.239, 0.64, -3.74], [0.0, 2.62, -3.74], [0.0, 0.64, -3.74], [-3.239, 0.008, -1.87], [-3.239, 3.253, -1.87], [0.0, 0.008, -1.87], [0.0, 3.253, -1.87], [-6.478, 0.008, -1.87], [-6.478, 3.253, -1.87], [-4.858, 2.62, -0.935], [-4.858, 0.64, -0.935], [-1.619, 2.62, -0.935], [-1.619, 0.64, -0.935], [-8.097, 2.62, -0.935], [-8.097, 0.64, -0.935], [-1.619, 0.008, 0.935], [-1.619, 3.253, 0.935], [-8.097, 0.008, 0.935], [-8.097, 3.253, 0.935], [-4.858, 0.008, 0.935], [-4.858, 3.253, 0.935], [-3.239, 2.62, 1.87], [-3.239, 0.64, 1.87], [0.0, 2.62, 1.87], [0.0, 0.64, 1.87], [-6.478, 2.62, 1.87], [-6.478, 0.64, 1.87], [0.0, 0.008, 3.74], [0.0, 3.253, 3.74], [-6.478, 0.008, 3.74], [-6.478, 3.253, 3.74], [-3.239, 0.008, 3.74], [-3.239, 3.253, 3.74], [-1.62, 2.613, 4.658], [-1.623, 0.633, 4.682], [-8.098, 2.617, 4.659], [-8.098, 0.639, 4.667], [-4.855, 2.617, 4.67], [-4.855, 0.634, 4.684], [-8.108, 5.214, 6.517], [-4.834, 5.211, 6.54], [-1.649, 5.213, 6.54], [-1.629, 3.235, 6.532], [-8.102, 3.235, 6.542], [-4.839, 3.228, 6.559], [-6.477, 0.617, 7.435], [-6.478, 2.592, 7.442], [-0.014, 0.619, 7.446], [-0.015, 2.596, 7.452], [-3.216, 2.587, 7.491], [-3.243, 0.604, 7.539], [-6.496, 5.189, 9.272], [-0.03, 5.189, 9.288], [-0.032, 3.218, 9.326], [-6.485, 3.213, 9.337], [-3.172, 3.21, 9.37], [-3.249, 5.186, 9.421], [-8.121, 2.608, 10.213], [-4.834, 2.586, 10.195], [-8.11, 0.587, 10.18], [-4.92, 0.629, 10.272], [-1.602, 0.59, 10.312], [-1.591, 2.589, 10.383], [-4.627, 3.399, 11.95], [-8.384, 2.559, 12.156], [-5.385, 0.178, 12.096], [-8.149, 0.397, 12.113], [-1.314, 0.101, 12.153], [-1.31, 3.117, 12.274], [-9.483, 3.098, 13.622], [-4.671, 3.202, 13.76], [-2.133, 1.884, 13.838], [-6.918, 4.574, 14.013], [-7.106, 1.962, 14.187], [-9.526, 0.296, 14.226], [-2.397, 4.505, 14.28], [-4.575, 0.817, 14.338], [-8.074, 3.216, 16.25], [-0.664, 1.888, 16.237], [-3.214, 3.124, 16.356], [-5.524, 4.426, 16.34], [-7.999, 0.603, 16.365], [-3.121, 0.512, 16.425], [-5.761, 1.875, 16.358], [-0.878, 4.426, 16.386], [-3.972, 4.445, 18.51], [-8.832, 1.875, 18.453], [-1.569, 3.135, 18.529], [-6.429, 0.546, 18.531], [-1.538, 0.548, 18.536], [-6.449, 3.181, 18.527], [-8.865, 4.469, 18.513], [-4.012, 1.841, 18.553], [-0.756, 4.461, 20.691], [-5.62, 1.856, 20.691], [-3.149, 0.54, 20.71], [-8.018, 3.168, 20.693], [-3.153, 3.143, 20.709], [-8.017, 0.548, 20.702], [-5.569, 4.47, 20.721], [-0.699, 1.848, 20.723], [-3.976, 4.461, 22.896], [-8.829, 1.852, 22.887], [-1.582, 3.149, 22.881], [-6.44, 0.542, 22.885], [-1.579, 0.55, 22.888], [-6.441, 3.167, 22.878], [-8.878, 4.461, 22.884], [-4.025, 1.851, 22.883], [-0.749, 4.464, 25.065], [-5.618, 1.845, 25.094], [-3.144, 0.551, 25.049], [-8.001, 3.16, 25.05], [-3.152, 3.153, 25.071], [-8.009, 0.544, 25.066], [-5.565, 4.487, 25.046], [-0.696, 1.862, 25.058]]}}, {"contact_face": "(10-11)", "contact_strains_percent": [0.9, -4.3], "area_angstrom2": 67.7, "formula": "Mo16O60Rh48Zn60", "electron_barrier_eV": 0.02, "hole_barrier_eV": 2.48, "interface_energy_J_per_m2": 2.15, "rough_electron_barriers_at_the_semiconductors_upper_and_lower_faces_from_the_field_in_its_middle_eV": [-0.38, 0.41], "k_mesh": [6, 2, 1], "largest_force_eV_per_angstrom": 0.065, "relaxation_settled": true, "thickest_mixed_layer_angstrom": 0.0, "contact_atoms": 64, "contact_atoms_over_3.6_angstrom_from_the_semiconductors": 42, "structure_from_the_learned_potential": {"lattice_angstrom": [[0.0, 5.226, 0.0], [-12.955, 0.0, 0.0], [1.39, 1.95, 34.551]], "species": ["Rh", "Rh", "Rh", "Rh", "Rh", "Rh", "Mo", "Mo", "Rh", "Rh", "Mo", "Mo", "Rh", "Rh", "Rh", "Rh", "Rh", "Rh", "Rh", "Rh", "Zn", "Zn", "O", "Zn", "O", "Zn", "O", "O", "O", "Zn", "Zn", "O", "O", "Zn", "O", "Zn", "O", "O", "Zn", "O", "Zn", "O", "Zn", "Zn", "O", "O", "O", "O", "Zn", "Zn", "Zn", "Zn", "Zn", "O", "Zn", "O", "Zn", "O", "Zn", "O", "Zn", "O", "Zn", "O", "Zn", "O", "Zn", "O", "Zn", "O", "Zn", "O", "Zn", "O", "Zn", "O", "Zn", "O", "Zn", "O", "Zn", "O", "Zn", "O", "Zn", "O", "Zn", "O", "Zn", "O", "Zn", "O", "Zn", "O", "Zn", "O", "Zn", "O", "Zn", "O", "Zn", "O", "Zn", "O", "Zn", "O", "Zn", "O", "Zn", "O", "Zn", "O", "Zn", "O", "Zn", "O", "Zn", "Zn", "Zn", "O", "Zn", "O", "O", "O", "O", "O", "Zn", "Zn", "Zn", "Zn", "O", "O", "Zn", "Zn", "O", "O", "O", "O", "Zn", "Zn", "Rh", "Rh", "Mo", "Mo", "Mo", "Mo", "Rh", "Rh", "Rh", "Rh", "Rh", "Rh", "Rh", "Rh", "Rh", "Rh", "Rh", "Rh", "Mo", "Mo", "Mo", "Mo", "Rh", "Rh", "Rh", "Rh", "Rh", "Rh", "Rh", "Rh", "Rh", "Rh", "Rh", "Rh", "Mo", "Mo", "Mo", "Mo", "Rh", "Rh", "Rh", "Rh", "Rh", "Rh"], "cartesian_positions_angstrom": [[-10.405, 0.914, -15.236], [-3.926, 0.955, -15.238], [-3.929, 3.539, -15.161], [-10.407, 3.56, -15.149], [-6.005, 2.254, -14.134], [-12.493, 4.84, -14.104], [-12.43, 2.259, -14.077], [-5.95, 4.844, -14.042], [-2.186, 2.249, -13.625], [-8.668, 4.852, -13.563], [-8.67, 2.23, -13.509], [-2.195, 4.869, -13.497], [-10.72, 0.909, -12.613], [-4.197, 0.971, -12.588], [-4.275, 3.559, -12.456], [-10.766, 3.483, -12.43], [-6.829, 0.888, -12.062], [-0.413, 1.0, -12.074], [-0.61, 3.597, -12.047], [-7.081, 3.444, -12.035], [-11.484, 0.051, -10.315], [-4.949, 5.267, -10.304], [-4.784, 3.295, -10.303], [-8.343, 5.256, -10.289], [-11.277, 3.307, -10.283], [-1.787, 5.217, -10.168], [-1.552, 3.269, -10.165], [-8.051, 3.336, -10.138], [-6.581, 0.656, -9.356], [-3.214, 2.608, -9.373], [-9.693, 2.622, -9.371], [-9.863, 0.661, -9.31], [-0.105, 0.647, -9.274], [-6.402, 2.622, -9.341], [-3.354, 0.648, -9.288], [-12.866, 2.609, -9.309], [-3.226, 3.231, -7.492], [-9.705, 3.237, -7.486], [-6.506, 5.218, -7.47], [-6.446, 3.244, -7.478], [-9.742, 5.211, -7.441], [-12.926, 3.236, -7.452], [-0.017, 5.206, -7.402], [-3.273, 5.203, -7.413], [-8.116, 0.632, -6.549], [-4.895, 0.629, -6.535], [-1.647, 0.625, -6.526], [-11.349, 0.629, -6.52], [-8.08, 2.617, -6.548], [-1.611, 2.606, -6.54], [-4.839, 2.609, -6.53], [-11.305, 2.607, -6.52], [-4.863, 0.004, -4.656], [-4.855, 3.25, -4.673], [-1.621, -0.0, -4.649], [-1.618, 3.247, -4.678], [-11.336, 0.001, -4.647], [-11.333, 3.25, -4.666], [-8.098, 0.006, -4.667], [-8.094, 3.25, -4.683], [-6.478, 2.62, -3.74], [-6.478, 0.64, -3.74], [-3.239, 2.62, -3.74], [-3.239, 0.64, -3.74], [0.0, 2.62, -3.74], [0.0, 0.64, -3.74], [-9.716, 2.62, -3.74], [-9.716, 0.64, -3.74], [-3.239, 0.008, -1.87], [-3.239, 3.253, -1.87], [0.0, 0.008, -1.87], [0.0, 3.253, -1.87], [-9.716, 0.008, -1.87], [-9.716, 3.253, -1.87], [-6.478, 0.008, -1.87], [-6.478, 3.253, -1.87], [-4.858, 2.62, -0.935], [-4.858, 0.64, -0.935], [-1.619, 2.62, -0.935], [-1.619, 0.64, -0.935], [-11.336, 2.62, -0.935], [-11.336, 0.64, -0.935], [-8.097, 2.62, -0.935], [-8.097, 0.64, -0.935], [-1.619, 0.008, 0.935], [-1.619, 3.253, 0.935], [-11.336, 0.008, 0.935], [-11.336, 3.253, 0.935], [-8.097, 0.008, 0.935], [-8.097, 3.253, 0.935], [-4.858, 0.008, 0.935], [-4.858, 3.253, 0.935], [-3.239, 2.62, 1.87], [-3.239, 0.64, 1.87], [0.0, 2.62, 1.87], [0.0, 0.64, 1.87], [-9.716, 2.62, 1.87], [-9.716, 0.64, 1.87], [-6.478, 2.62, 1.87], [-6.478, 0.64, 1.87], [0.0, 0.008, 3.74], [0.0, 3.253, 3.74], [-9.716, 0.008, 3.74], [-9.716, 3.253, 3.74], [-6.478, 0.008, 3.74], [-6.478, 3.253, 3.74], [-3.239, 0.008, 3.74], [-3.239, 3.253, 3.74], [-1.613, 2.634, 4.652], [-1.62, 0.654, 4.697], [-11.332, 2.639, 4.655], [-11.353, 0.661, 4.661], [-8.091, 2.589, 4.626], [-8.099, 0.609, 4.702], [-4.856, 2.609, 4.658], [-4.874, 0.625, 4.684], [-4.973, 5.135, 6.486], [-11.48, 5.282, 6.499], [-8.133, 5.146, 6.538], [-1.548, 3.326, 6.517], [-1.615, 0.076, 6.572], [-7.968, 3.17, 6.517], [-11.246, 3.306, 6.538], [-4.833, 3.171, 6.583], [-9.8, 0.662, 7.32], [-3.334, 0.643, 7.36], [-9.619, 2.643, 7.404], [-3.153, 2.626, 7.434], [-6.438, 2.398, 7.477], [-12.898, 2.793, 7.481], [-0.047, 0.822, 7.577], [-6.552, 0.4, 7.6], [-3.824, 0.141, 9.121], [-10.295, 0.372, 9.121], [-12.185, 3.792, 9.154], [-8.631, 2.64, 9.201], [-2.311, 3.145, 9.204], [-5.484, 2.196, 9.278], [-6.656, 5.075, 9.554], [-0.145, 0.727, 9.579], [-8.901, 4.319, 10.699], [-2.366, 1.416, 10.717], [-2.192, 4.059, 10.826], [-8.65, 1.72, 10.825], [-11.576, 3.863, 10.858], [-5.035, 1.839, 10.966], [-11.197, 1.429, 11.287], [-4.742, 4.404, 11.325], [-6.913, 0.41, 12.18], [-0.399, 0.128, 12.18], [-6.92, 3.017, 12.277], [-0.456, 2.754, 12.273], [-3.13, 2.87, 12.871], [-9.572, 2.895, 12.892], [-9.515, 0.247, 12.972], [-3.024, 0.29, 12.978], [-11.672, 4.161, 13.92], [-5.206, 1.598, 13.932], [-11.61, 1.546, 13.99], [-5.139, 4.224, 14.001], [-1.325, 4.174, 14.433], [-7.82, 1.596, 14.433], [-1.3, 1.552, 14.54], [-7.778, 4.218, 14.547], [-3.413, 2.88, 15.559], [-9.889, 0.257, 15.586], [-3.41, 0.288, 15.587], [-9.89, 2.89, 15.569], [-12.509, 2.878, 16.123], [-6.04, 0.297, 16.129], [-12.517, 0.243, 16.115], [-6.036, 2.889, 16.133], [-1.652, 4.196, 17.166], [-8.131, 1.571, 17.173], [-1.627, 1.579, 17.212], [-8.101, 4.194, 17.221], [-4.303, 4.194, 17.74], [-10.778, 1.577, 17.745], [-4.287, 1.577, 17.762], [-10.761, 4.195, 17.758], [-6.375, 2.876, 18.819], [-12.86, 0.276, 18.799], [-6.386, 0.273, 18.819], [-12.851, 2.892, 18.804]]}, "structure_relaxed_in_r2scan": {"lattice_angstrom": [[0.0, 5.226, 0.0], [-12.955, 0.0, 0.0], [1.443, 1.978, 34.576]], "species": ["Rh", "Rh", "Rh", "Rh", "Rh", "Rh", "Mo", "Mo", "Rh", "Rh", "Mo", "Mo", "Rh", "Rh", "Rh", "Rh", "Rh", "Rh", "Rh", "Rh", "Zn", "Zn", "O", "Zn", "O", "Zn", "O", "O", "O", "Zn", "Zn", "O", "O", "Zn", "O", "Zn", "O", "O", "Zn", "O", "Zn", "O", "Zn", "Zn", "O", "O", "O", "O", "Zn", "Zn", "Zn", "Zn", "Zn", "O", "Zn", "O", "Zn", "O", "Zn", "O", "Zn", "O", "Zn", "O", "Zn", "O", "Zn", "O", "Zn", "O", "Zn", "O", "Zn", "O", "Zn", "O", "Zn", "O", "Zn", "O", "Zn", "O", "Zn", "O", "Zn", "O", "Zn", "O", "Zn", "O", "Zn", "O", "Zn", "O", "Zn", "O", "Zn", "O", "Zn", "O", "Zn", "O", "Zn", "O", "Zn", "O", "Zn", "O", "Zn", "O", "Zn", "O", "Zn", "O", "Zn", "O", "Zn", "Zn", "Zn", "O", "Zn", "O", "O", "O", "O", "O", "Zn", "Zn", "Zn", "Zn", "O", "O", "Zn", "Zn", "O", "O", "O", "O", "Zn", "Zn", "Rh", "Rh", "Mo", "Mo", "Mo", "Mo", "Rh", "Rh", "Rh", "Rh", "Rh", "Rh", "Rh", "Rh", "Rh", "Rh", "Rh", "Rh", "Mo", "Mo", "Mo", "Mo", "Rh", "Rh", "Rh", "Rh", "Rh", "Rh", "Rh", "Rh", "Rh", "Rh", "Rh", "Rh", "Mo", "Mo", "Mo", "Mo", "Rh", "Rh", "Rh", "Rh", "Rh", "Rh"], "cartesian_positions_angstrom": [[-10.419, 0.903, -15.292], [-3.939, 0.921, -15.285], [-3.953, 3.514, -15.19], [-10.446, 3.538, -15.19], [-6.032, 2.242, -14.192], [-12.521, 4.816, -14.152], [-12.464, 2.23, -14.079], [-5.996, 4.819, -14.064], [-2.198, 2.215, -13.677], [-8.672, 4.816, -13.668], [-8.721, 2.204, -13.53], [-2.251, 4.842, -13.493], [-10.704, 0.868, -12.659], [-4.226, 0.942, -12.62], [-4.318, 3.527, -12.505], [-10.783, 3.457, -12.49], [-6.88, 0.856, -12.131], [-0.377, 0.976, -12.102], [-0.659, 3.576, -12.071], [-7.144, 3.424, -12.061], [-11.446, 0.105, -10.347], [-4.947, 5.327, -10.33], [-4.788, 3.345, -10.325], [-8.245, 5.292, -10.187], [-11.27, 3.348, -10.317], [-1.784, 5.244, -10.196], [-1.53, 3.286, -10.163], [-8.015, 3.352, -10.128], [-6.538, 0.691, -9.286], [-3.217, 2.639, -9.402], [-9.696, 2.654, -9.399], [-9.832, 0.69, -9.299], [-0.09, 0.668, -9.293], [-6.364, 2.651, -9.329], [-3.338, 0.676, -9.284], [-12.836, 2.632, -9.322], [-3.223, 3.25, -7.496], [-9.703, 3.256, -7.49], [-6.489, 5.233, -7.443], [-6.44, 3.262, -7.452], [-9.743, 5.231, -7.452], [-12.919, 3.254, -7.452], [-0.012, 5.226, -7.442], [-3.263, 5.224, -7.438], [-8.117, 0.644, -6.533], [-4.872, 0.643, -6.514], [-1.636, 0.638, -6.526], [-11.352, 0.642, -6.519], [-8.083, 2.625, -6.561], [-1.607, 2.618, -6.558], [-4.825, 2.619, -6.534], [-11.301, 2.619, -6.531], [-4.86, 0.002, -4.659], [-4.854, 3.251, -4.662], [-1.62, 0.002, -4.666], [-1.618, 3.247, -4.676], [-11.336, 0.003, -4.662], [-11.332, 3.252, -4.66], [-8.098, 0.004, -4.672], [-8.095, 3.249, -4.675], [-6.478, 2.62, -3.74], [-6.478, 0.64, -3.74], [-3.239, 2.62, -3.74], [-3.239, 0.64, -3.74], [0.0, 2.62, -3.74], [0.0, 0.64, -3.74], [-9.716, 2.62, -3.74], [-9.716, 0.64, -3.74], [-3.239, 0.008, -1.87], [-3.239, 3.253, -1.87], [0.0, 0.008, -1.87], [0.0, 3.253, -1.87], [-9.716, 0.008, -1.87], [-9.716, 3.253, -1.87], [-6.478, 0.008, -1.87], [-6.478, 3.253, -1.87], [-4.858, 2.62, -0.935], [-4.858, 0.64, -0.935], [-1.619, 2.62, -0.935], [-1.619, 0.64, -0.935], [-11.336, 2.62, -0.935], [-11.336, 0.64, -0.935], [-8.097, 2.62, -0.935], [-8.097, 0.64, -0.935], [-1.619, 0.008, 0.935], [-1.619, 3.253, 0.935], [-11.336, 0.008, 0.935], [-11.336, 3.253, 0.935], [-8.097, 0.008, 0.935], [-8.097, 3.253, 0.935], [-4.858, 0.008, 0.935], [-4.858, 3.253, 0.935], [-3.239, 2.62, 1.87], [-3.239, 0.64, 1.87], [0.0, 2.62, 1.87], [0.0, 0.64, 1.87], [-9.716, 2.62, 1.87], [-9.716, 0.64, 1.87], [-6.478, 2.62, 1.87], [-6.478, 0.64, 1.87], [0.0, 0.008, 3.74], [0.0, 3.253, 3.74], [-9.716, 0.008, 3.74], [-9.716, 3.253, 3.74], [-6.478, 0.008, 3.74], [-6.478, 3.253, 3.74], [-3.239, 0.008, 3.74], [-3.239, 3.253, 3.74], [-1.613, 2.634, 4.664], [-1.62, 0.656, 4.689], [-11.334, 2.64, 4.674], [-11.355, 0.662, 4.651], [-8.089, 2.59, 4.639], [-8.1, 0.612, 4.69], [-4.856, 2.613, 4.683], [-4.874, 0.63, 4.673], [-4.986, 5.148, 6.492], [-11.493, 5.286, 6.503], [-8.147, 5.159, 6.549], [-1.55, 3.338, 6.506], [-1.628, 0.086, 6.585], [-7.969, 3.185, 6.513], [-11.258, 3.31, 6.545], [-4.839, 3.181, 6.596], [-9.819, 0.674, 7.308], [-3.35, 0.659, 7.353], [-9.622, 2.656, 7.41], [-3.155, 2.64, 7.458], [-6.461, 2.425, 7.533], [-12.918, 2.812, 7.53], [-0.054, 0.83, 7.573], [-6.565, 0.417, 7.583], [-3.82, 0.114, 9.117], [-10.298, 0.446, 9.131], [-12.181, 3.752, 9.174], [-8.596, 2.647, 9.174], [-2.219, 3.11, 9.178], [-5.483, 2.181, 9.286], [-6.655, 5.1, 9.548], [-0.159, 0.722, 9.582], [-8.91, 4.286, 10.675], [-2.382, 1.477, 10.707], [-2.213, 4.056, 10.808], [-8.669, 1.735, 10.825], [-11.553, 3.905, 10.855], [-5.001, 1.824, 10.963], [-11.242, 1.414, 11.316], [-4.768, 4.414, 11.332], [-6.931, 0.434, 12.147], [-0.43, 0.116, 12.156], [-6.917, 3.018, 12.269], [-0.454, 2.763, 12.272], [-3.12, 2.882, 12.871], [-9.577, 2.901, 12.876], [-9.502, 0.248, 12.942], [-3.008, 0.302, 12.954], [-11.673, 4.172, 13.91], [-5.193, 1.596, 13.916], [-11.613, 1.553, 13.983], [-5.14, 4.223, 13.987], [-1.317, 4.186, 14.42], [-7.81, 1.592, 14.411], [-1.294, 1.548, 14.555], [-7.773, 4.23, 14.554], [-3.405, 2.887, 15.545], [-9.895, 0.265, 15.566], [-3.414, 0.285, 15.571], [-9.882, 2.888, 15.549], [-12.487, 2.879, 16.123], [-6.018, 0.303, 16.113], [-12.497, 0.246, 16.116], [-6.013, 2.897, 16.125], [-1.619, 4.203, 17.158], [-8.098, 1.573, 17.15], [-1.615, 1.578, 17.197], [-8.091, 4.2, 17.198], [-4.287, 4.197, 17.742], [-10.765, 1.581, 17.749], [-4.253, 1.583, 17.745], [-10.734, 4.197, 17.746], [-6.354, 2.875, 18.787], [-12.833, 0.288, 18.788], [-6.358, 0.264, 18.78], [-12.835, 2.898, 18.79]]}}], "notes_on_the_results": {"notes": ["at electron barriers under 0.37 eV the Fermi level is inside r²SCAN's own conduction band, whose electrons may hold the barrier up"]}, "run_times": ["structure search with the learned potential PET-MAD, 3 runs (166 to 206 atoms): 642 to 963 s each on 16 vCPUs (AMD EPYC).", "r²SCAN relaxation in our DFT code, 3 runs (166 to 206 atoms): 405 to 673 s each on 16 vCPUs (AMD EPYC, Intel Xeon).", "r²SCAN single point in our DFT code (206 atoms): 1,097 s on 16 vCPUs (AMD EPYC).", "r²SCAN single point in our DFT code, 2 runs (166 to 184 atoms): 239 to 457 s each on 16 vCPUs (AMD EPYC, Intel Xeon)."]}